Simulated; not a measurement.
{"molecule": "ZnMe(SH)", "what": "The cross section and rate for the ionisation of methyl(sulfanyl)zinc by electrons, with its polarisability, in the gas", "formula": "CH4SZn", "ligands": {"Me": "methyl", "SH": "sulfanyl"}, "about": "Each species is calculated as one molecule in vacuum, in its lowest form found. Molecules are chosen to fill series, and some have never been made.", "series": ["The ions of MMe(SH), in the gas", "The ions of Zn(SH)X, in the gas", "The ions of ZnMeX, in the gas", "The ions of ZnMe₂₋ₙ(SH)ₙ, in the gas"], "method": {"structure": "The lowest form found of the neutral, a singlet, from starts that the learned potential OrbMol-v2 proposed. It was relaxed in ωB97X-D3(BJ), in PySCF.", "cross_section": "The binary-encounter-Bethe (BEB) model of Kim and Rudd (Phys. Rev. A 50, 3954), a formula with no fitted constant, on the binding and kinetic energies of Hartree–Fock orbitals from PySCF 2.15.1. Those are in def2-TZVP. The level with the largest share (96%) of the orbital that ωB97X-D3(BJ)'s ion lacks is moved to ωB97M-V's vertical ionisation energy, as is any that lies above that, and the others keep Hartree–Fock's energies, which are often too deep. The rates depend strongly on those levels, so they're rougher than the peak. It's the total over all the ions that a collision gives, but leaves out excitation followed by autoionisation. Orbitals of like energies are listed together. Atoms beyond Ne have that basis uncontracted, and SBKJC core potentials, after Huo and Kim (Chem. Phys. Lett. 319, 576). Ionisation from those cores is left out.", "on_G₀W₀'s_levels": "The same sum, on ωB97X-D3(BJ)'s orbitals in that basis, with their binding energies from PySCF's G₀W₀ (density-fitted, by analytic continuation), and with no level moved. Each estimates a band of the photoelectron spectrum, without spin–orbit coupling, though beyond about 20 eV a real band often breaks up into satellites. Levels that DFT puts deeper than 40 eV only keep DFT's energies, and are marked so. A level's make-up is Löwdin's, in the free atoms' orbitals.", "dipole_and_polarisability": "ωB97M-V without its VV10 term, in PySCF, with all electrons in x2c-TZVPPall and diffuse functions. The polarisability is the electronic part alone, from the dipole in small static fields."}, "checks_against_measurements": ["On 13 measured peak cross sections of main-group molecules (etchants, CO2 and halides of Si, Ga, Ge and Sn), BEB on Hartree–Fock's levels is off by a mean of 1.54 Å² (20.6%), and it misses the limits that were set beforehand (20% in values, 50% in their differences, and 85% of those with the right sign). Its mean signed error is -9.8%, and its largest is 3.71 Å². Its differences between related molecules are 38% off, and 10 of the 11 that are clearly not zero have the right sign. On those 13, BEB on G₀W₀'s levels is off by 22.7%, and misses the limits too. On 7 more (alcohols, oxides of nitrogen and C2H2), which are too few to judge, the two are off by 12.5% and 20.6%, or 16.1% and 19.5% with a rough value for SiMe4.", "The rates, and the cross sections away from the peak, aren't checked.", "On 240 measured photoelectron bands up to 20 eV, of 50 small closed-shell molecules with no metal (matched in order), G₀W₀ is off by a mean of 0.24 eV (1.6%) and at most 1.0 eV, which passes the limit of 3% that was set beforehand. On 58 measured first bands of closed shells, many with heavy atoms, G₀W₀ is off by a mean of 0.15 eV (1.3%) and at most 0.5 eV, which passes the limit of 3% that was set beforehand. Radicals' aren't checked.", "On 16 measured polarisabilities (of hydrides, halides, three metallocenes and OsO4), ωB97M-V is off by a mean of 0.31 Å³ (3.6%), which passes the limit of 6% that was set beforehand, as do its trends. It had no case like this one, so this counts as unchecked."], "vertical_ionisation_energy_eV": {"ωB97M-V": 9.49, "PBE0-D3(BJ)": 9.41, "r²SCAN-D4": 9.4, "B2GP-PLYP-D3(BJ)": 9.41, "CCSD(T)": 9.52}, "Hartree–Fock_orbitals_[binding_eV,kinetic_eV,electrons]": [[9.8, 19.9, 2, "moved to the ionisation energy"], [10.5, 25.5, 2], [12.1, 27.0, 2], [14.2, 25.3, 2], [14.7, 27.7, 4], [21.4, 263.0, 2], [22.0, 299.9, 8], [24.9, 31.3, 2], [25.6, 36.2, 2], [106.5, 151.2, 6], [158.8, 79.2, 2], [304.8, 435.9, 2]], "BEB_cross_section_Å²": {"10 eV": 0.0988, "12 eV": 0.705, "15 eV": 1.97, "20 eV": 4.3, "30 eV": 7.25, "50 eV": 9.52, "70 eV": 9.88, "100 eV": 9.51, "200 eV": 7.6, "500 eV": 4.64, "1000 eV": 2.9}, "its_peak": {"eV": 70, "Å²": 9.88}, "BEB_rate_coefficient_for_Maxwellian_electrons_m³_per_s": {"kT = 2 eV": {"value": 3.6e-16, "with_the_methods'_highest_and_lowest_ionisation_energies": [3.5e-16, 3.7e-16]}, "kT = 3 eV": {"value": 2.7e-15, "with_the_methods'_highest_and_lowest_ionisation_energies": [2.6e-15, 2.7e-15]}, "kT = 5 eV": {"value": 1.6e-14, "with_the_methods'_highest_and_lowest_ionisation_energies": [1.6e-14, 1.6e-14]}, "kT = 10 eV": {"value": 7.5e-14, "with_the_methods'_highest_and_lowest_ionisation_energies": [7.5e-14, 7.6e-14]}}, "on_G₀W₀'s_levels": {"G₀W₀_levels_[binding_eV,kinetic_eV,electrons,make-up]": [[9.6, 22.8, 2, "97% S 3p"], [10.2, 26.4, 2, "49% S 3p, 43% C 2p"], [11.8, 33.9, 2, "35% S 3p, 27% C 2p"], [13.6, 42.8, 2, "39% S 3p, 27% H 1s"], [14.0, 28.1, 2, "43% C 2p, 34% H 1s"], [14.0, 35.9, 2, "57% C 2p, 37% H 1s"], [17.3, 290.1, 10, "96% Zn 3d"], [22.0, 19.1, 2, "68% S 3s"], [22.1, 35.1, 2, "51% C 2s, 40% H 1s"], [90.9, 150.6, 6, "100% Zn 3p", "DFT's"], [138.1, 78.8, 2, "99% Zn 3s", "DFT's"], [279.1, 435.5, 2, "99% C 1s", "DFT's"]], "BEB_cross_section_Å²": {"10 eV": 0.079, "12 eV": 0.721, "15 eV": 2.07, "20 eV": 4.42, "30 eV": 7.64, "50 eV": 10.1, "70 eV": 10.5, "100 eV": 10.2, "200 eV": 8.29, "500 eV": 5.14, "1000 eV": 3.23}, "its_peak": {"eV": 72, "Å²": 10.5}, "BEB_rate_coefficient_for_Maxwellian_electrons_m³_per_s": {"kT = 2 eV": 3.6e-16, "kT = 3 eV": 2.7e-15, "kT = 5 eV": 1.6e-14, "kT = 10 eV": 7.9e-14}, "agreement": "Its first level, at 9.55 eV, is 1% above ωB97M-V's vertical ionisation energy. Its peak is 7% above that on Hartree–Fock's levels, and its rate at kT = 3 eV is 2% above theirs."}, "in_ωB97M-V": {"dipole_moment_D": 1.77, "mean_polarisability_Å³": 9.22}, "atoms_in_ωB97X-D3(BJ)_Å": "Zn 0.000 0.000 0.000; C 0.830 -0.316 -1.718; H 0.094 -0.667 -2.446; H 1.612 -1.076 -1.636; H 1.285 0.598 -2.107; S -0.951 0.365 1.917; H 0.011 -0.267 2.605", "run_times": ["ωB97X-D3(BJ) relaxations of a neutral species, with its vibrations, and its single points in four functionals and with spin–orbit coupling, and its ions at that structure, its Hartree–Fock orbitals and its dipole in small fields, in PySCF (7 atoms): 393 s on 4 vCPUs (AMD EPYC).", "ωB97X-D3(BJ) single points of a neutral and its cation, with the neutral's Hartree–Fock orbitals and G0W0 levels, in PySCF (7 atoms): 49 s on 4 vCPUs (AMD EPYC)."]}